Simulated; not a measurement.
{"formula": "KSc2F7", "space_group": "Cmmm", "property": "point defect", "of": {"defect": "Mn on Sc's site"}, "method": {"name": "r²SCAN supercell at one k-point, searched from several starting structures in PBEsol, corrected for its size, and set against HSE06's band edges", "program": "VASP 6.6.1, with our DFT code for the band edges and the permittivity, and pydefect 0.10.1 for the correction", "known_error": "Twenty-nine levels of Ti to Cu, nearly all in tetrahedral semiconductors, were 0.2 eV from measured ones on average, but both in gaps of over 3.5 eV were 0.8 too high; formation energies were 0.5 eV off for Schottky and Frenkel pairs, nearly all in halides, and a like calculation of neutral oxygen vacancies was 0.8 eV off."}, "notes": ["Charges from +4 to −2 were calculated, in a supercell of 60 atoms whose images lie 10.2 Å apart. There, at one mean-value k-point, away from Γ, VASP relaxed 42 defect structures with PBEsol, and then, with r²SCAN, the best at each charge that the defect held. A relaxation stops, often at its first step in the second functional, once it is predicted to gain under 4 meV more in the first or 8 meV in the second, and that gain is counted. One that runs out of steps may have up to 50 meV left. The size correction (after Kumagai and Oba) uses a static permittivity of 7.5 to 11.6 by axis.", "Only the nearest neighbours are listed, so longer bonds may be left out.", "The remaining notes are on the crystal's structure and ground state.", "The gap of a halide in r²SCAN is typically 25 to 35% too narrow, by our tests."], "caution": "Some of these results are doubtful; see the notes after them.", "structure": {"cell": {"a": 6.525, "b": 10.59, "c": 4.043}, "sites": [["K", "2a", 0, 0, 0], ["Sc", "4j", 0, 0.3068, 0.5], ["F", "2c", 0.5, 0, 0.5], ["F", "4i", 0, 0.2968, 0], ["F", "8q", 0.1893, 0.1444, 0.5]], "relaxed_in": "r²SCAN", "starting_structure": "a calculated one from the Materials Project"}, "values": {"stable_charges": null, "transition_levels": null, "formation_energy_with_fermi_level_at_valence_band_top_eV": null, "formation_energy_with_fermi_level_in_mid_gap_eV": null}, "ground_state": {"method": "r²SCAN", "program": "our DFT code", "energy_above_hull_meV_per_atom": 0, "magnetic_order": "none"}, "notes_on_the_results": {"notes": ["The band edges are HSE06's, by our DFT code, 8.3 eV apart. Aligned by the mean electrostatic potential, HSE06's valence-band top lies 1.03 eV below r²SCAN's, and its conduction-band bottom 0.73 eV above r²SCAN's, whose gap is 6.58 eV with the supercell's settings. Unless it is said below, a deep level stays put while those edges move, so its depth changes by that edge's shift.", "The defect's levels aren't settled, since at a charge of +4 a run didn't finish or didn't settle.", "The study goes on without counting those runs of the defect, so none of the numbers below is settled. That leaves no calculated state at a charge of +4, though one there may be stable. It may lie far lower, so any formation energy below may be far too high, and any charge beyond those that were calculated is a guess. As the Fermi level rises through the gap, the defect's charge goes from +2 to +1, then 0, then −1. (+2/+1) lies 0.80 eV above the valence-band top and 7.54 eV below the conduction-band bottom. (+1/0) lies 2.63 eV above the valence-band top and 5.72 eV below the conduction-band bottom. (0/−1) lies 4.44 eV above the valence-band top and 3.90 eV below the conduction-band bottom.", "At a charge of +2, with two unpaired electrons and 82% of the atoms' spin on one Mn, it has 7 F at 1.78 to 1.91 Å, where Sc had 7 F at 2.02 to 2.12 Å. At a charge of +1, with three unpaired electrons and 94% of the atoms' spin on one Mn, it has 7 F at 1.80 to 2.16 Å, where Sc had 7 F at 2.02 to 2.12 Å. At a charge of 0, with four unpaired electrons and 95% of the atoms' spin on one Mn, it has 7 F at 1.86 to 2.19 Å, where Sc had 7 F at 2.02 to 2.12 Å. At a charge of −1, with five unpaired electrons and 96% of the atoms' spin on one Mn, it has 7 F at 2.09 to 2.21 Å, where Sc had 7 F at 2.02 to 2.12 Å.", "Formation energy, not settled: 0.61 eV with the Fermi level in mid-gap (−2.82 eV at the valence-band top and −3.29 eV at the conduction-band bottom), under the conditions of growth that favour the defect most, with chemical potentials, counted from the elements at 0 K, of −3.12 eV for Mn and −8.67 eV for Sc, in equilibrium with solid ScF₃ from the Materials Project and solid KMnF₄ from the Materials Project. Where the energy is below zero, the defect would form until it had moved the Fermi level.", "At a charge of −1 the defect can capture a hole from the valence-band top, which frees 4.44 eV. Its luminescence isn't settled, since its levels aren't, so these numbers are only for information. The atoms then move, by 2.7 amu^½ Å in mass-weighted distance, and give 1.93 eV to phonons, so the emission peaks at 2.52 eV. Of that relaxation, 0.64 eV is the correction for the cell's size, mostly for the ions' polarisation beyond it. The motion and its forces are only those within the cell. By the forces that set off that motion, the phonons' mean energy is 57 meV, and so the Huang–Rhys factor is 34. That makes the band 0.78 eV wide at half its height in the cold, and 0.87 eV at 300 K. The two states' parabolas cross 0.82 eV up, which is the classical barrier to capture without light. Any error in HSE06's gap passes into these energies.", "At a charge of +4 and +2 at least one starting structure didn't settle, or rearranged the whole cell, and is left out. Where Mn has a partly filled d or f shell, its levels are less sure, since r²SCAN misplaces such a shell."]}, "run_times": {"this_property": ["Our DFT code, r²SCAN single point (10 atoms, 72 k-points): 8 s on 4 vCPUs (Intel Xeon).", "Our DFT code, HSE06 single point with band energies (10 atoms, 45 k-points, bands at 3 k-points): 15 s on 16 vCPUs (Intel Xeon).", "Our DFT code, r²SCAN single point with band energies (10 atoms, 175 k-points, bands at 4 k-points): 14 s on 4 vCPUs (Intel Xeon).", "Our DFT code, r²SCAN DFPT Γ-point phonons, permittivity and Born charges with their ground state (10 atoms, 72 k-points, further k-points of its own for the field's response): 17 s on 16 vCPUs (AMD EPYC).", "pydefect, finite-size charge corrections, 38 runs: 1 to 4 s each on 4 vCPUs, summing to 94 s.", "Its runs, timed or not, include those on the perfect crystal, and any on an element, but not those behind its hull of competing phases."]}}